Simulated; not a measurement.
{"formula": "Mg4VRh5", "space_group": "P4/mmm", "property": "magnetocrystalline anisotropy and orbital moments", "method": {"name": "r²SCAN with spin–orbit coupling, in the projected form, by second variation, summed by tetrahedra", "program": "dft", "known_error": "On 20 ferromagnetic metals in our tests, given their measured structures and orders, it had the measured easy direction for 16 and the anisotropy constant within a factor of two for 10, but another order can reverse its sign. r²SCAN has no unique form for spins that can tilt. On 60 random magnets with small cells, in the DFT code but with smearing, older PAW data and coarser k-meshes, the spin–orbit part in its multicollinear form, which we trust less, differed from the projected form's by a median of 21%, and had the other sign for 6. In the projected form, second variation came within 10% of self-consistent runs for 56 of the 58 of those that had both."}, "notes": ["The anisotropy is for 0 K, and includes the dipolar energy. We haven't tested the orbital moments against measurements.", "The remaining notes are on the crystal's structure and ground state.", "r²SCAN can give a metal moments that are too large, or that the real one lacks, and can choose the wrong order."], "caution": "The crystal's structure or ground state is in some doubt; see the notes after the results.", "structure": {"cell": {"a": 3.06, "c": 15.469}, "sites": [["Mg", "2g", 0, 0, 0.2016], ["Mg", "2g", 0, 0, 0.3999], ["V", "1a", 0, 0, 0], ["Rh", "1d", 0.5, 0.5, 0.5], ["Rh", "2h", 0.5, 0.5, 0.0911], ["Rh", "2h", 0.5, 0.5, 0.2987]], "relaxed_in": "r²SCAN", "starting_structure": "a calculated one from the Alexandria database"}, "values": {"anisotropy_constant_MJ_per_m3": 0.065, "anisotropy_energy_meV_per_magnetic_atom": 0.059, "easy_axis": "c", "direction_is_clear_of_the_k_point_error": true, "orbital_moments_μB": {"spins along c": {"V": -0.002}, "spins along a": {"V": 0.007}}}, "ground_state": {"method": "r²SCAN", "program": "dft", "energy_above_hull_meV_per_atom": 43, "magnetic_order": "ferromagnetic", "kind_of_order_is_decided_in_this_method": false}, "notes_on_the_results": {"notes": ["Spin–orbit coupling is added to the collinear state by second variation. In r²SCAN the spin moments within atomic spheres are V 0.53 μB.", "The easy axis is c. Spins at right angles to it, along a, cost 0.059 meV per magnetic atom more, so K = 0.065 MJ/m³, to within about 0.024 from the k-points and how they are summed.", "In meV per magnetic atom, the energy along a less that along c is made of +0.070 from spin–orbit coupling in second variation with smearing, −0.008 from removing the smearing and −0.003 from the dipolar fields between the atoms (without a sample's shape). Half the change in each element's spin–orbit energy is Mg +0.000, V +0.005, Rh +0.057. That splits what two elements cause together equally between them, and would add up to the first part if second order were exact.", "Orbital moments are means over a site's atoms, projected on orthogonalised (Löwdin) atomic orbitals, in second variation, and positive where parallel to the atom's spin.", "The dipolar part is summed over the spin density of the run without spin–orbit coupling. It leaves out each atom's field on itself, taking an atom to be all the points that lie nearest to it.", "In its projected form, r²SCAN sees the spin density only along the direction that is being tested, so a tilt of the spins away from that direction has no exchange field.", "The finest k-mesh has 2,304 points. The directions' energies are summed on it by tetrahedra, which have no smearing but converge more slowly with the k-mesh. The density, the spin and orbital moments and the elements' shares have a Gaussian smearing of 0.1 eV. The PAW data and the cutoff, of 495 eV, are the defaults of the DFT code.", "The remaining notes are on the crystal's structure and ground state.", "The magnetic order is undecided, since the lowest states are too close to rank with confidence."]}, "run_times": {"this_property": ["r²SCAN single point (10 atoms, 288 k-points, spin-polarised): 21 s on 4 vCPUs (Intel Xeon).", "NumPy and SciPy, dipolar sum over the spin density: 5 s on 4 vCPUs (Intel Xeon).", "r²SCAN single point with force-theorem magnetic anisotropy, continued from the converged state (10 atoms, 288 k-points, 2,304-point k-mesh for the non-self-consistent bands, spin-polarised): 2.7 min on 4 vCPUs (Intel Xeon).", "Together these used 12 vCPU-minutes."]}}